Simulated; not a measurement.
{"material": "perovskite BaZrO₃ with 2 La for Ba and 1 Ba vacancy in 8 formula units, in the lowest arrangement found, stress-free", "wanted": "its permittivity, soft modes and gap, as a capacitor's dielectric", "series": ["perovskite BaMO₃ with 2 La for Ba and 1 Ba vacancy in 8 formula units, in the lowest arrangement found, stress-free: M changes", "perovskite BaZrO₃ with 2 M for Ba and 1 Ba vacancy in 8 formula units, in the lowest arrangement found, stress-free: M changes", "perovskite AZrO₃ with 2 La for A and 1 A vacancy in 8 formula units, in the lowest arrangement found, stress-free: A changes"], "method": "Plane-wave PAW DFT in VASP 6.6.1 (a patched build, r10), at 0 K and without spin, in a neutral periodic cell, Ba₅La₂Zr₈O₂₄. It has a cutoff of 600 eV, mostly the GW potentials, a correction for Pulay stress, and 8 k-points, moved a quarter of a step off Γ. The learned potential PET-MAD relaxed all 6 distinct arrangements of the added and missing atoms. It then searched for distortions from 190 shaken starts, and PBEsol relaxed its lowest 6 minima and went on from the lowest. The arrangements had two searches, of which the second and longer favoured symmetric ones, and replaced the first only if PBEsol put it 3 meV per formula unit lower. As the cell repeats, its added La atoms form endless rows of sites under 4 Å apart. Each functional relaxed the atoms and the lattice itself, and went on downhill wherever a vibration at Γ was unstable, alone or with a strain, whose stiffness was taken from the learned potential. So only distortions with this cell's period were tried. Force constants are by central differences: along all 114 directions in PBEsol, and along the soft and polar ones (22 in r²SCAN+rVV10 and 21 in the LDA) in the others, with PBEsol's between the rest. Optical permittivities and Born charges are by perturbation theory, which VASP doesn't have for meta-GGAs. So each permittivity that is labelled r²SCAN+rVV10 has that functional's structure and forces, but PBEsol's optical part and Born charges on that structure. For fields of 1 MV/cm, the atoms are relaxed at fixed strain under the field's forces on their zero-field Born charges, with the symmetry that the field leaves. Gaps are on a finer mesh through Γ. A hybrid's is for the r²SCAN+rVV10 structure, as PBEsol's gap there plus the hybrid's change from it on a coarse mesh. The dielectric-dependent hybrid is PBE0 with its share of exact exchange set to 1 over PBEsol's mean optical permittivity there.", "definitions": "Permittivities are relative and at fixed strain, for one domain with classical ions at 0 K, and have no part from moving walls, hopping defects or carriers. a, b and c are the conventional axes of the ideal perovskite structure, as this cell deforms them. Where it shears them, values along a, b and c are along the three perpendicular directions that lie nearest to them. A mean is a third of the trace. A numerical range is for every force constant being 0.1 eV/Å² stiffer or softer, and a permittivity is given as over a value where a direction that carries a dipole is too flat to resolve. The permittivity between two fields is the change in electric displacement over the change in field, each applied to the relaxed cell. An axis's soft mode is the lowest transverse vibration that gives at least a tenth of the ions' permittivity along it, or else the one that gives most. Where several give about a tenth, a slight change in the forces can change which that is. A negative frequency is an imaginary one. A polar distortion is one that allows a polarisation which the ions on their ideal sites wouldn't, and may be only a dopant's off-centring. Shifts are from the nearest ideal sites, less the anions' mean shift. Their polarisation has no part from the electrons, and includes that of the atoms that move around a dopant or vacancy, which isn't ferroelectricity. Space groups hold within 0.012 Å, and coordinations are Hoppe's effective ones. A cell's framework is the bonds of the cations on Zr's sites, up to 1.3 times each one's mean length. The cell counts as its phase while it keeps most of the ideal framework's bonds, gains few others, and keeps roughly its shape, so it may be tilted, distorted, or rebuilt around a dopant.", "known_errors": ["Against measurements, where the first method is judged by marks that were set beforehand. In these checks alone, a cell with any polar distortion counts as having a 1/ε of 0, since none of the measured crystals is ferroelectric.", "1/ε of zirconates, hafnates, scandates and like perovskites at room temperature, in r²SCAN+rVV10, PBEsol and the LDA: 22 values are off by a mean 10%, 13% and 11%, or with signs −2.5%, −8% and −2.3% (mark 20%). That passes.", "1/ε between undoped oxides or their axes, in r²SCAN+rVV10, PBEsol and the LDA: 20 changes are off by 23%, 24% and 26% of their mean size (mark 50%); the sign is right in 20, 20 and 20 of 20 (mark 80%). That passes. Scored again afterwards, with each polar cell's own permittivity: 20 changes are off by 24%, 26% and 26% of their mean size; the sign is right in 20, 19 and 20 of 20.", "1/ε with doping or alloying, in rutile, perovskites and MgO, where Al in rutile has only a sign, in r²SCAN+rVV10, PBEsol and the LDA: 7 changes are off by 132%, 122% and 136% of their mean size (mark 50%); the sign is right in 8, 5 and 7 of 10 (mark 80%). That misses. Scored again afterwards, with each polar cell's own permittivity: 7 changes are off by 62%, 72% and 63% of their mean size; the sign is right in 8, 6 and 7 of 10.", "The permittivity in a field has no check against measurements for such oxides.", "Undoped oxides' soft modes at room temperature, in r²SCAN+rVV10, PBEsol and the LDA: 11 values are off by a mean 17%, 27% and 15%, or with signs −14%, −27% and −9% (mark 15%). That misses.", "Undoped oxides' lattice constants at room temperature, in r²SCAN+rVV10, PBEsol and the LDA: 12 values are off by a mean 0.2%, 0.3% and 1.2%, or with signs −0.2%, −0.3% and −1.2% (mark 0.5%). That passes.", "Undoped oxides' optical permittivity, which for the first method is PBEsol's on its structure, in r²SCAN+rVV10, PBEsol and the LDA: 7 values are off by a mean 15%, 16% and 15%, or with signs 15%, 16% and 15% (mark 10%). That misses.", "Undoped oxides' gaps, mostly optical ones, in HSE06, the dielectric-dependent hybrid, r²SCAN+rVV10, PBEsol and the LDA: 18 values are off by a mean 8%, 6%, 29%, 42% and 40%, or with signs −2.6%, 3.0%, −29%, −42% and −40% (mark 10%); 11 changes are off by 38%, 20%, 38%, 48% and 43% of their mean size (mark 50%); the sign is right in 10, 11, 10, 9 and 10 of 11 (mark 80%). That passes.", "A ferroelectric cell's permittivity is that of one frozen domain. So a dopant or strain that makes it more polar can lower it here, and yet raise it at room temperature, by bringing the Curie point nearer. No such permittivity has a check against measurements.", "A finer k-mesh moved a soft mode's force constant by up to 0.1 eV/Å² in rutile, anatase and SrTiO₃, which is about 3% of a permittivity of 100, and 30% of one of 1,000. Equivalent axes can differ by as much. Four cases were repeated whole on finer meshes, which moved their gaps by under 1%.", "In the first 63 repeats in Quantum ESPRESSO, with other potentials, PBEsol's 1/ε differed by a median 3%. Soft crystals differed more: KTaO₃'s permittivity was about 330 here and 2,500 there, and BaO's 109 and 75.", "A doped cell is one arrangement, and not an average over them. So the arrangement, and the cell's shape, can decide the sign of a change, and of a trend with the share.", "The learned potential slightly favours polar forms. Of the first 135 cells that were searched again from another seed, two ended lower, by 1 and 4 meV per formula unit. "], "doubts": ["Some of these results are doubtful; see the notes after them."], "static_permittivity_along_a_b_c": {"r²SCAN+rVV10": [36.7, 61.1, 35.7], "PBEsol": [37.0, 57.3, 37.0]}, "mean_static_permittivity": {"r²SCAN+rVV10": 44.5, "PBEsol": 43.8}, "principal_static_permittivities": {"r²SCAN+rVV10": [34.7, 35.7, 63.1], "PBEsol": [36.2, 37.0, 58.1]}, "optical_permittivity_along_a_b_c": {"PBEsol on the r²SCAN+rVV10 structure": [4.95, 4.92, 4.92], "PBEsol": [4.95, 4.9, 4.91]}, "along b (the most polarisable axis in PBEsol)": {"static_permittivity's_numerical_range": {"r²SCAN+rVV10": [53.6, 81.8], "PBEsol": [51.8, 67.8]}, "permittivity_between_fields_of_±1_MV_per_cm": {"r²SCAN+rVV10": 62.2, "PBEsol": 58.9}, "polarisation_gained_in_each_field_uC_per_cm2": {"r²SCAN+rVV10": [5.04, 5.8], "PBEsol": [4.71, 5.54]}, "energy_stored_in_each_field_J_per_cm3": {"r²SCAN+rVV10": [2.49, 3.05], "PBEsol": [2.31, 2.87]}}, "soft_mode_along_a_b_c_per_cm": {"r²SCAN+rVV10": [224, 42, 124], "PBEsol": [218, 48, 121]}, "its_share_of_the_ions'_permittivity": {"r²SCAN+rVV10": [0.12, 0.38, 0.14], "PBEsol": [0.32, 0.13]}, "the_cell's_lowest_and_highest_optical_vibration_per_cm": {"PBEsol": [48, 784]}, "gap_eV": {"r²SCAN+rVV10": 4.05, "PBEsol": 3.53, "HSE06": 5.08, "dielectric-dependent hybrid": 5.4}, "dielectric-dependent_hybrid's_share_of_exact_exchange": 0.203, "space_group": {"r²SCAN+rVV10": "Pm, with a polar distortion", "PBEsol": "Pm, with a polar distortion", "LDA": "Pm, with a polar distortion"}, "a_b_c_A": {"r²SCAN+rVV10": [4.159, 4.147, 4.147], "PBEsol": [4.148, 4.129, 4.133]}, "angles_deg": {"r²SCAN+rVV10": [90.0, 90.0, 89.9], "PBEsol": [90.0, 90.0, 90.0]}, "volume_per_formula_unit_A3": {"r²SCAN+rVV10": 71.52, "PBEsol": 70.77}, "mean_polar_shift_of_Zr_along_a_b_c_A": {"r²SCAN+rVV10": [-0.022, 0.016, 0.0], "PBEsol": [-0.028, 0.026, 0.0]}, "polarisation_of_the_ions'_shifts_by_formal_charges_uC_per_cm2": {"r²SCAN+rVV10": 5.5, "PBEsol": 7.7}, "mean_angle_at_the_anions_that_join_octahedra_deg": {"r²SCAN+rVV10": 164.2, "PBEsol": 162.8}, "what_explains_them_in_r²SCAN+rVV10": {"by_element": {"La": {"mean_bond_A": 2.681, "shortest_bond_A": 2.487, "coordination": 9.3, "largest_shift_A": 0.18, "mean_PBEsol_born_charge_along_a_b_c_e": [4.03, 4.35, 3.95]}, "Ba": {"mean_bond_A": 2.881, "shortest_bond_A": 2.662, "coordination": 10.5, "largest_shift_A": 0.08, "mean_PBEsol_born_charge_along_a_b_c_e": [2.74, 2.71, 2.68]}, "Zr": {"mean_bond_A": 2.098, "shortest_bond_A": 2.053, "coordination": 6.0, "largest_shift_A": 0.05, "mean_PBEsol_born_charge_along_a_b_c_e": [6.01, 5.84, 6.01]}, "O": {"largest_shift_A": 0.46, "mean_PBEsol_born_charge_along_a_b_c_e": [-2.91, -2.87, -2.89]}}, "framework's_bonds": {"ideal": 48, "lost": 0, "new": 0}, "valence_edge": {"over_the_mean_potential_at_the_oxygen_cores_eV": 121.72, "elements'_shares": {"O": 0.97}}, "conduction_edge": {"over_the_mean_potential_at_the_oxygen_cores_eV": 125.77, "elements'_shares": {"Zr": 0.82, "O": 0.09, "Ba": 0.05, "La": 0.05}}}, "changes": {"from": "perovskite BaZrO₃, stress-free", "1000 over the mean static permittivity": {"r²SCAN+rVV10": 1.9, "PBEsol": 4.8, "methods_agree_on_the_sign": "yes"}, "the permittivity between fields of ±1 MV/cm along the most polarisable axis": {"r²SCAN+rVV10": 13.8, "PBEsol": 2.7, "methods_agree_on_the_sign": "yes"}, "the gap, in eV": {"PBEsol": 0.28, "HSE06": 0.33, "dielectric-dependent hybrid": 0.33, "methods_agree_on_the_sign": "yes"}}, "r²SCAN+rVV10_structure": {"cell_A": [[8.317, 0.007, 0.0], [0.007, 8.294, 0.0], [0.0, 0.0, 8.293]], "fractional_positions": {"La": "0.9872 0.0147 0.0000; 0.9920 0.5069 0.0000", "Ba": "0.0006 0.9908 0.5000; 0.0054 0.5046 0.5000; 0.4957 0.0065 0.0000; 0.4954 0.4968 0.0000; 0.4954 0.5006 0.5000", "Zr": "0.2503 0.2478 0.2514; 0.2503 0.2478 0.7486; 0.2504 0.7524 0.2506; 0.2504 0.7524 0.7494; 0.7472 0.2491 0.2525; 0.7472 0.2491 0.7475; 0.7478 0.7539 0.2516; 0.7478 0.7539 0.7484", "O": "0.2674 0.2719 0.0000; 0.0000 0.2674 0.2006; 0.2173 0.9993 0.2065; 0.2102 0.2355 0.5000; 0.0000 0.2674 0.7994; 0.2173 0.9993 0.7935; 0.2108 0.7109 0.0000; 0.0007 0.7330 0.2646; 0.2557 0.4987 0.2680; 0.2566 0.7609 0.5000; 0.0007 0.7330 0.7354; 0.2557 0.4987 0.7320; 0.7358 0.2225 0.0000; 0.5004 0.2522 0.2580; 0.7876 0.0008 0.2459; 0.7819 0.2700 0.5000; 0.5004 0.2522 0.7420; 0.7876 0.0008 0.7541; 0.7961 0.7686 0.0000; 0.5007 0.7523 0.2152; 0.7561 0.5005 0.2155; 0.7409 0.7239 0.5000; 0.5007 0.7523 0.7848; 0.7561 0.5005 0.7845"}}, "notes_on_the_results": {"doubts": ["In r²SCAN+rVV10 a vibration that carries a dipole is so soft that the static permittivity along b (the most polarisable axis in PBEsol) is uncertain by more than 20%.", "In r²SCAN+rVV10, PBEsol and the LDA the cell is polar, so its permittivity may be a frozen ferroelectric's, and far from that at room temperature."]}, "run_times": ["a search with the learned potential PET-MAD (39 atoms): 262 s on 16 vCPUs (AMD EPYC).", "a search with the learned potential PET-MAD (39 atoms): 286 s on 32 vCPUs (AMD EPYC).", "PBEsol relaxation in VASP, 8 runs (39 atoms): 330 to 1,289 s each on 32 vCPUs (AMD EPYC, Intel Xeon).", "PBEsol forces on displaced atoms in VASP, 8 runs (39 atoms): 1,223 to 2,423 s each on 32 vCPUs (AMD EPYC, Intel Xeon).", "r²SCAN+rVV10 relaxation in VASP, 2 runs (39 atoms): 1,704 to 2,199 s each on 32 vCPUs (AMD EPYC).", "PBEsol permittivity and Born charges by perturbation theory in VASP, 2 runs (39 atoms): 2,247 to 2,468 s each on 32 vCPUs (AMD EPYC, Intel Xeon).", "r²SCAN+rVV10 forces on displaced atoms in VASP, 7 runs (39 atoms): 1,202 to 2,737 s each on 32 vCPUs (AMD EPYC, Intel Xeon).", "r²SCAN+rVV10 relaxation under constant forces in VASP, 5 runs (39 atoms): 1,296 to 2,589 s each on 32 vCPUs (Intel Xeon).", "r²SCAN+rVV10 levels on a fine mesh in VASP (39 atoms): 1,214 s on 32 vCPUs (AMD EPYC).", "PBEsol relaxation under constant forces in VASP, 2 runs (39 atoms): 363 to 422 s each on 32 vCPUs (Intel Xeon).", "PBEsol levels on a fine mesh in VASP, 2 runs (39 atoms): 647 to 838 s each on 32 vCPUs (Intel Xeon).", "LDA relaxation in VASP (39 atoms): 594 s on 32 vCPUs (AMD EPYC).", "LDA forces on displaced atoms in VASP, 4 runs (39 atoms): 167 to 1,508 s each on 32 vCPUs (AMD EPYC, Intel Xeon).", "LDA permittivity and Born charges by perturbation theory in VASP (39 atoms): 2,826 s on 32 vCPUs (Intel Xeon).", "LDA relaxation under constant forces in VASP, 2 runs (39 atoms): 377 to 596 s each on 32 vCPUs (Intel Xeon).", "LDA levels on a fine mesh in VASP (39 atoms): 871 s on 32 vCPUs (AMD EPYC).", "HSE06 single point in VASP (39 atoms): 1,381 s on 32 vCPUs (AMD EPYC).", "dielectric-dependent hybrid single point in VASP (39 atoms): 1,102 s on 32 vCPUs (Intel Xeon)."]}